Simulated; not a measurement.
{"formula": "TiPd8", "space_group": "I4/mmm", "property": "Bader charges", "method": {"name": "r²SCAN, with Bader's analysis of the density", "program": "our DFT code", "known_error": "In our tests on over 100 crystals, our DFT code's and VASP's mean charges of an element differed by 0.01 e in the median, and by about 0.3 e at most, in perchlorates, where our DFT code's match a calculation with all the electrons."}, "notes": ["Sites are numbered by element in the order of the structure's list, and are given only where an element's atoms differ by 0.05 e or more.", "A Bader charge is not an oxidation state: in a salt it's usually smaller, and in an alloy it also counts how the atoms share the space.", "Our own script averages the atoms' charges, and gives any maximum of the density on a bond between two like atoms of a non-metal or metalloid to those atoms.", "Electrons between the atoms, as in an electride, count as an atom's unless the density has a maximum there."], "values": {"mean_charges_e": {"Ti": 1.63, "Pd": -0.2}, "charges_of_unlike_sites_e": {"Pd1": -0.25, "Pd2": -0.16}, "mean_basin_volumes_Å3": {"Ti": 9.3, "Pd": 15.5}}, "structure": {"cell": {"a": 8.285, "c": 3.889}, "sites": [["Ti", "2a", 0, 0, 0], ["Pd", "8h", 0.3366, 0.3366, 0], ["Pd", "8i", 0.3294, 0, 0]], "relaxed_in": "r²SCAN", "starting_structure": "a calculated one from the Alexandria database"}, "ground_state": {"method": "r²SCAN", "program": "our DFT code", "energy_above_hull_meV_per_atom": 0, "magnetic_order": "none"}, "run_times": {"this_property": ["Our DFT code, r²SCAN single point with Bader charges (9 atoms, 648 k-points): 22 s on 4 vCPUs (AMD EPYC)."]}}